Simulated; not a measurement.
{"formula": "K3Ti2TaO8", "space_group": "P-3m1", "property": "Bader charges", "method": {"name": "r²SCAN, with Bader's analysis of the density", "program": "our DFT code", "known_error": "In our tests on over 100 crystals, our DFT code's and VASP's mean charges of an element differed by 0.01 e in the median, and by about 0.3 e at most, in perchlorates, where our DFT code's match a calculation with all the electrons."}, "notes": ["Sites are numbered by element in the order of the structure's list, and are given only where an element's atoms differ by 0.05 e or more.", "A Bader charge is not an oxidation state: in a salt it's usually smaller, and in an alloy it also counts how the atoms share the space.", "Our own script averages the atoms' charges, and gives any maximum of the density on a bond between two like atoms of a non-metal or metalloid to those atoms.", "The values leave out spin–orbit coupling.", "The remaining notes are on the crystal's structure and ground state.", "In a wide-gap oxide of Ti, V, Nb, Ta, Mo or W, the gap in r²SCAN is typically 0 to 15% below the measured edge of absorption, by our tests."], "structure": {"cell": {"a": 5.798, "c": 7.448}, "sites": [["K", "1a", 0, 0, 0], ["K", "2d", "1/3", "2/3", 0.3138], ["Ti", "2d", "1/3", "2/3", 0.7489], ["Ta", "1b", 0, 0, 0.5], ["O", "2d", "1/3", "2/3", 0.9759], ["O", "6i", 0.1608, 0.8392, 0.6557]], "relaxed_in": "r²SCAN", "starting_structure": "a calculated one from the Alexandria database"}, "values": {"mean_charges_e": {"K": 0.86, "Ti": 2.19, "Ta": 3.06, "O": -1.25}, "charges_of_unlike_sites_e": {"O1": -1.13, "O2": -1.29}, "mean_basin_volumes_Å3": {"K": 18.9, "Ti": 8.4, "Ta": 9.0, "O": 16.8}}, "ground_state": {"method": "r²SCAN", "program": "our DFT code", "energy_above_hull_meV_per_atom": 52, "magnetic_order": "none"}, "run_times": {"this_property": ["Our DFT code, r²SCAN single point with Bader charges (14 atoms, 240 k-points): 30 s on 4 vCPUs (Intel Xeon)."]}}